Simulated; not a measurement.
{"material": "amorphous SiO₂/largely crystalline HfO₂ with an oxide layer of P, at 10.9×10¹⁴ cations/cm²", "family": "thinner and thicker dipole layers between amorphous silica and largely crystalline hafnia", "design": {"dopant": "P", "codopant": null, "share": 50, "cations": 12}, "added_cations_1e14_per_cm2": {"P": 10.88}, "method": "Learned potentials made this structure. NEP89 quenched the two films, and PET-MAD relaxed them, and then, with every mass set to 25 u, melted the middle of the stack at 5000 K, held it at 3200 K for 4.5 ps, cooled it to 1400 K in 9 ps and then to 100 K, and relaxed it. r²SCAN at 500 eV (PAW, Γ point, dipole correction) then relaxed it for up to 12 steps, towards 0.12 eV/Å. Atoms tagged 0 stayed where the potentials put them, and those tagged 2 moved as one body. The undoped stacks' and crystalline oxides' values were calculated beforehand in the DFT code, with the same PAW files. A threshold shift is the vacuum step of a blank, which is the same stack with a layer of HfO₂, less this stack's. In trials with P alone, at eight cations a cell, no chain of bonds joined the silica to the hafnia in 3 of 16 cells. The shift of such a cell is that of two separate faces with the oxide between them, and not of a bonded gate stack. The blank's layer has as many cations as this one. What HSE06 adds to the blank is taken from a blank with eight. No cell was tested for whether bonds still join the silica to the hafnia.", "check_against_measurements": "At this dose the method failed its check. With La, Al and Y, mean shifts from the blank were 0.37 V off, where predicting no shift gives 0.29, though the three came out in the measured order. From the stack with no layer, which wasn't the check's zero, they were 0.20 V off. The measured values were interpolated or scaled from other doses, and the other elements and quantities are unchecked at this one. No measured shift was compared for P.", "limits": "There is no silicon channel, gate metal or fixed charge, and the layer was put at the interface by hand. The potentials have no explicit long-range electrostatics. PET-MAD's energies favour large dipoles more than r²SCAN's do, so it probably exaggerates differences between layers. The slab's free faces can set its gap. The melt's height is fixed by an assumed volume for each oxide, which the added thickness mostly repeats.", "note": "This is one small glass. Its step scatters from glass to glass by 0.6 to 1.2 V, depending on the layer, so only the mean of many is a prediction. A state's shares are as the DFT code divides it among the atoms, and another division would give other shares.", "zero_of_the_shifts": "The blank only adds HfO₂ to HfO₂, which should shift nothing, yet its vacuum step lies 0.41 ± 0.05 V from that of the stack with no layer, for an unknown cause. So the zero of these shifts is unsure by about that much, and those from the blank were mostly more negative than the measured ones.", "threshold_shift_of_all_cells_V": {"mean": -1.039, "standard_error": 0.156, "cells": 119, "mean_from_the_stack_with_no_layer": -0.634}, "r2SCAN": {"vacuum_step_hafnia_less_silica_eV": 2.005, "slab_gap_eV": 2.207, "highest_filled_state_shares": {"Si": 0.0, "O": 0.96, "Hf": 0.04, "P": 0.0}, "lowest_empty_state_shares": {"Si": 0.26, "O": 0.7, "Hf": 0.0, "P": 0.04}, "threshold_shift_V": -3.827, "largest_force_left_eV_per_angstrom": 0.076, "dopants": {"P": {"effective_coordination_number": 3.78, "oxygen_bond_angstrom": 1.533, "share_of_its_oxygens_on_Si": 0.24, "share_of_its_oxygens_on_Hf": 0.48}}, "Si_O_Si_bridges": 43, "oxygens_on_one_Si": 10, "O_O_bonds": 0}, "structure_from_the_learned_potentials": {"cell_angstrom": [10.5, 10.5, 32.0], "elements": "Si Si Si O O O O O Si O O O O O O O O O Si O Si O O O Si O O O O O Si O Si O O Si Si O Si Si Si O O O Si O O O Si O O Si O Si Si O O O O O O O O Si O O O Si Si O Si Si Hf O O Hf Hf O Hf O O O O O O Hf O Hf O Hf Hf O O Hf Hf O O O O Hf O O Hf O O O O Hf Hf Hf O Hf O O O O O Hf O O O O O Hf O Hf Hf O Hf O O O Hf O Hf O O O O O Hf O O O O P O O O O O O O P P O P O O O P O O P P O O P O O P O O O P O P O O O O O P O O O", "tags": "101000110010010110110100101010110101100011110110011011010001100101011000122122212221121222221212122211121121112211112121112121221111222221211121111111111111111111111111111111111111111111", "positions_angstrom": [[5.31, 9.419, 10.837], [5.356, 6.507, 5.762], [6.114, 2.956, 9.753], [4.18, 5.397, 5.601], [1.628, 4.806, 5.53], [1.114, 8.47, 7.696], [4.652, 2.348, 10.063], [4.586, 3.704, 14.371], [8.049, 5.33, 5.974], [6.78, 2.412, 8.427], [0.65, 1.603, 12.706], [6.089, 2.103, 5.91], [2.906, 4.525, 7.825], [4.13, 10.31, 10.181], [0.042, 10.028, 5.898], [5.934, 4.605, 9.76], [4.923, 8.667, 12.269], [6.75, 5.894, 5.169], [2.702, 5.624, 9.004], [6.489, 10.458, 11.323], [1.043, 8.726, 6.104], [5.529, 8.284, 9.65], [2.514, 9.02, 5.545], [9.442, 9.755, 8.23], [0.698, 1.751, 9.381], [4.476, 9.098, 7.448], [2.744, 7.518, 11.641], [7.927, 3.803, 6.482], [1.98, 9.842, 12.506], [8.487, 1.21, 6.679], [0.133, 4.724, 10.351], [2.246, 1.319, 9.498], [0.017, 8.71, 8.854], [10.352, 4.972, 11.93], [3.513, 2.834, 5.888], [1.908, 0.761, 13.318], [9.839, 0.953, 11.995], [0.571, 7.324, 5.444], [4.574, 1.642, 6.262], [4.758, 7.742, 8.282], [3.837, 1.167, 9.337], [10.116, 1.013, 10.4], [3.275, 1.702, 13.223], [7.066, 2.542, 10.956], [0.358, 5.767, 5.883], [0.646, 3.268, 9.914], [0.916, 9.043, 10.19], [5.62, 6.753, 7.345], [9.351, 6.058, 8.408], [1.271, 5.756, 9.766], [9.212, 4.948, 9.569], [4.083, 9.208, 5.868], [3.536, 5.01, 10.262], [10.372, 6.204, 13.002], [9.804, 0.37, 7.102], [9.592, 7.44, 9.19], [4.896, 7.964, 5.143], [0.142, 5.61, 7.503], [4.504, 1.344, 7.866], [8.41, 1.416, 12.593], [4.994, 3.99, 12.038], [0.369, 1.413, 7.806], [4.37, 0.25, 5.444], [4.168, 7.226, 12.32], [9.456, 5.36, 5.147], [0.292, 7.494, 12.142], [3.315, 7.041, 8.449], [1.444, 8.526, 11.643], [6.879, 1.384, 12.043], [8.207, 6.273, 7.294], [3.06, 4.377, 6.202], [7.349, 2.369, 6.891], [8.124, 4.823, 22.846], [9.942, 5.236, 26.801], [6.446, 8.042, 26.856], [8.25, 7.802, 22.03], [1.196, 9.194, 26.425], [9.944, 10.485, 26.802], [8.193, 3.943, 26.43], [7.628, 10.132, 18.298], [1.194, 7.724, 25.035], [1.192, 5.199, 24.843], [2.943, 5.236, 26.796], [0.739, 1.722, 18.69], [4.922, 9.465, 19.064], [2.944, 1.36, 25.326], [1.635, 8.442, 22.284], [8.196, 9.192, 26.429], [6.441, 2.793, 26.857], [6.443, 1.356, 25.332], [1.194, 3.944, 26.424], [8.192, 2.472, 25.043], [6.208, 4.421, 22.62], [2.945, 6.61, 25.326], [8.332, 0.554, 22.442], [4.702, 10.449, 24.844], [4.89, 7.065, 21.404], [2.945, 8.046, 26.852], [4.699, 5.2, 24.845], [4.694, 3.943, 26.427], [9.853, 8.644, 18.998], [2.954, 6.055, 23.18], [0.983, 10.249, 22.775], [8.195, 7.723, 25.04], [8.32, 3.004, 22.052], [4.364, 3.11, 21.609], [8.193, 5.196, 24.846], [1.181, 6.638, 22.546], [10.354, 3.21, 17.934], [0.502, 10.304, 19.125], [4.697, 7.724, 25.038], [9.942, 1.357, 25.329], [6.557, 1.409, 22.985], [9.557, 9.295, 22.447], [8.74, 7.469, 16.169], [7.032, 6.703, 23.123], [8.193, 10.447, 24.847], [4.431, 5.302, 22.087], [6.443, 5.234, 26.804], [9.756, 6.468, 23.158], [10.023, 1.186, 23.246], [6.734, 1.327, 19.96], [1.192, 10.449, 24.842], [8.125, 8.105, 18.307], [9.947, 8.045, 26.853], [5.536, 8.795, 20.955], [4.698, 9.194, 26.427], [1.192, 2.472, 25.035], [2.802, 1.845, 21.288], [1.648, 3.47, 21.098], [6.958, 9.398, 22.26], [1.209, 0.488, 20.95], [6.445, 6.607, 25.33], [4.695, 2.474, 25.037], [9.943, 6.608, 25.328], [6.444, 10.484, 26.805], [2.945, 10.486, 26.795], [7.293, 8.053, 20.171], [2.942, 2.796, 26.85], [7.017, 4.847, 16.396], [6.352, 2.725, 21.434], [2.581, 1.137, 23.109], [9.944, 2.795, 26.854], [8.53, 5.81, 21.066], [6.248, 7.225, 17.267], [3.96, 5.071, 14.746], [0.372, 10.233, 16.97], [9.76, 9.871, 12.517], [1.732, 6.866, 16.336], [4.54, 1.4, 15.42], [8.885, 6.412, 13.735], [3.852, 10.056, 21.121], [0.838, 5.784, 14.192], [8.196, 7.322, 14.795], [3.672, 10.217, 19.542], [0.98, 5.835, 20.755], [7.968, 0.89, 19.118], [5.208, 6.384, 11.385], [9.375, 4.094, 19.473], [8.236, 6.087, 18.631], [9.63, 9.419, 14.014], [2.401, 9.569, 18.993], [3.913, 6.165, 13.617], [1.245, 5.643, 15.721], [0.301, 0.683, 15.831], [4.725, 5.765, 15.886], [2.591, 4.678, 15.29], [6.277, 6.096, 16.291], [5.789, 1.749, 13.223], [0.164, 8.507, 14.476], [4.926, 4.925, 10.934], [0.293, 4.685, 16.38], [1.475, 4.368, 18.743], [6.711, 6.851, 14.819], [4.546, 2.055, 14.129], [8.163, 8.77, 14.083], [1.863, 4.696, 20.161], [3.606, 1.244, 19.425], [8.989, 0.499, 20.269], [3.314, 5.161, 20.342], [1.562, 0.513, 14.894], [9.546, 0.232, 14.869], [8.205, 5.032, 19.709], [6.9, 4.28, 19.947], [0.03, 2.127, 16.082], [8.552, 1.945, 18.203]]}, "structure_after_r2SCAN": {"cell_angstrom": [10.5, 10.5, 32.0], "elements": "Si Si Si O O O O O Si O O O O O O O O O Si O Si O O O Si O O O O O Si O Si O O Si Si O Si Si Si O O O Si O O O Si O O Si O Si Si O O O O O O O O Si O O O Si Si O Si Si Hf O O Hf Hf O Hf O O O O O O Hf O Hf O Hf Hf O O Hf Hf O O O O Hf O O Hf O O O O Hf Hf Hf O Hf O O O O O Hf O O O O O Hf O Hf Hf O Hf O O O Hf O Hf O O O O O Hf O O O O P O O O O O O O P P O P O O O P O O P P O O P O O P O O O P O P O O O O O P O O O", "tags": "101000110010010110110100101010110101100011110110011011010001100101011000122122212221121222221212122211121121112211112121112121221111222221211121111111111111111111111111111111111111111111", "positions_angstrom": [[5.408, 9.379, 10.822], [5.356, 6.507, 5.762], [6.193, 2.913, 9.803], [4.18, 5.397, 5.601], [1.628, 4.806, 5.53], [1.114, 8.47, 7.696], [4.742, 2.277, 10.1], [4.827, 3.617, 14.26], [8.049, 5.33, 5.974], [6.78, 2.412, 8.427], [0.856, 1.482, 12.663], [6.089, 2.103, 5.91], [2.906, 4.525, 7.825], [4.217, 10.267, 10.174], [0.042, 10.028, 5.898], [6.034, 4.562, 9.715], [5.055, 8.621, 12.25], [6.75, 5.894, 5.169], [2.746, 5.614, 9.016], [6.623, 10.397, 11.244], [1.043, 8.726, 6.104], [5.582, 8.253, 9.614], [2.514, 9.02, 5.545], [9.442, 9.755, 8.23], [0.77, 1.712, 9.367], [4.476, 9.098, 7.448], [2.917, 7.439, 11.547], [7.927, 3.803, 6.482], [2.187, 9.755, 12.34], [8.487, 1.21, 6.679], [0.186, 4.676, 10.311], [2.314, 1.278, 9.478], [0.017, 8.71, 8.854], [10.46, 4.841, 11.889], [3.513, 2.834, 5.888], [2.154, 0.641, 13.206], [10.021, 0.842, 11.995], [0.571, 7.324, 5.444], [4.574, 1.642, 6.262], [4.758, 7.742, 8.282], [3.905, 1.129, 9.357], [10.231, 0.953, 10.389], [3.493, 1.615, 13.113], [7.217, 2.475, 10.935], [0.358, 5.767, 5.883], [0.704, 3.242, 9.824], [0.984, 8.978, 10.146], [5.62, 6.753, 7.345], [9.351, 6.058, 8.408], [1.317, 5.726, 9.751], [9.253, 4.933, 9.554], [4.083, 9.208, 5.868], [3.646, 5.008, 10.225], [10.548, 6.084, 12.953], [9.804, 0.37, 7.102], [9.586, 7.443, 9.179], [4.896, 7.964, 5.143], [0.142, 5.61, 7.503], [4.504, 1.344, 7.866], [8.58, 1.291, 12.557], [5.12, 3.937, 11.952], [0.369, 1.413, 7.806], [4.37, 0.25, 5.444], [4.314, 7.17, 12.302], [9.456, 5.36, 5.147], [0.479, 7.334, 12.024], [3.315, 7.041, 8.449], [1.589, 8.425, 11.563], [7.056, 1.292, 12.01], [8.207, 6.273, 7.294], [3.06, 4.377, 6.202], [7.349, 2.369, 6.891], [8.752, 4.431, 22.667], [10.562, 4.888, 26.594], [7.066, 7.695, 26.65], [8.825, 7.434, 21.909], [1.816, 8.846, 26.219], [10.564, 10.138, 26.595], [8.813, 3.596, 26.223], [8.253, 9.788, 18.078], [1.814, 7.376, 24.828], [1.813, 4.852, 24.636], [3.563, 4.888, 26.59], [1.316, 1.334, 18.499], [5.536, 9.087, 18.878], [3.564, 1.012, 25.12], [2.196, 8.06, 22.053], [8.816, 8.845, 26.223], [7.061, 2.446, 26.65], [7.063, 1.009, 25.125], [1.814, 3.596, 26.218], [8.812, 2.125, 24.837], [6.84, 4.036, 22.427], [3.565, 6.262, 25.12], [8.928, 0.168, 22.326], [5.323, 10.102, 24.637], [5.519, 6.683, 21.205], [3.565, 7.698, 26.645], [5.32, 4.852, 24.638], [5.315, 3.596, 26.22], [10.453, 8.233, 18.841], [3.579, 5.724, 22.977], [1.589, 9.874, 22.6], [8.815, 7.375, 24.834], [8.923, 2.62, 21.841], [4.963, 2.744, 21.433], [8.813, 4.849, 24.64], [1.785, 6.259, 22.384], [10.928, 2.877, 17.869], [1.096, 9.926, 19.002], [5.317, 7.376, 24.832], [10.562, 1.01, 25.123], [7.147, 1.046, 22.802], [10.146, 8.931, 22.267], [9.061, 7.233, 16.023], [7.608, 6.312, 22.962], [8.814, 10.1, 24.64], [5.063, 4.935, 21.945], [7.064, 4.886, 26.597], [10.34, 6.099, 22.946], [10.642, 0.822, 23.038], [7.344, 0.906, 19.812], [1.813, 10.101, 24.636], [8.713, 7.76, 18.216], [10.567, 7.698, 26.646], [6.112, 8.442, 20.818], [5.318, 8.846, 26.221], [1.812, 2.125, 24.829], [3.454, 1.44, 21.097], [2.249, 3.036, 20.878], [7.524, 9.015, 22.129], [1.818, 0.107, 20.763], [7.066, 6.26, 25.124], [5.315, 2.127, 24.831], [10.564, 6.261, 25.122], [7.065, 10.136, 26.599], [3.566, 10.139, 26.589], [7.883, 7.736, 20.027], [3.562, 2.448, 26.644], [7.247, 4.604, 16.072], [6.948, 2.347, 21.263], [3.204, 0.752, 22.902], [10.565, 2.448, 26.648], [9.033, 5.467, 20.877], [6.6, 6.899, 17.261], [4.182, 4.966, 14.686], [0.765, 9.92, 16.811], [9.957, 9.748, 12.448], [1.978, 6.708, 16.206], [4.695, 1.32, 15.354], [9.036, 6.298, 13.587], [4.426, 9.717, 20.901], [1.004, 5.606, 14.12], [8.398, 7.178, 14.704], [4.292, 9.861, 19.311], [1.55, 5.402, 20.617], [8.575, 0.519, 18.952], [5.36, 6.35, 11.338], [9.939, 3.787, 19.336], [8.717, 5.708, 18.421], [9.876, 9.265, 13.949], [3.01, 9.236, 18.748], [4.1, 6.09, 13.563], [1.469, 5.471, 15.649], [0.699, 0.437, 15.746], [4.959, 5.639, 15.812], [2.816, 4.528, 15.169], [6.552, 5.875, 16.203], [5.983, 1.66, 13.176], [0.415, 8.311, 14.31], [5.042, 4.91, 10.885], [0.579, 4.487, 16.325], [2.08, 4.01, 18.57], [6.91, 6.776, 14.752], [4.736, 1.978, 14.071], [8.404, 8.656, 14.043], [2.467, 4.303, 20.009], [4.244, 0.885, 19.187], [9.621, 0.108, 20.058], [3.905, 4.788, 20.196], [1.906, 0.232, 14.745], [9.879, 0.066, 14.804], [8.726, 4.682, 19.534], [7.446, 3.888, 19.741], [0.521, 1.897, 15.956], [9.126, 1.622, 18.066]]}, "run_times": ["melt and quench of 2 cells with the learned potential PET-MAD, 64 runs (186 atoms): 3,452 to 8,199 s each on 4 vCPUs (AMD EPYC, Intel Xeon).", "r²SCAN relaxation, 126 runs (186 atoms): 158 to 898 s each on 16 vCPUs (AMD EPYC, Intel Xeon).", "HSE06 single point, 4 runs (186 atoms): 742 to 1,096 s each on 16 vCPUs (AMD EPYC)."]}